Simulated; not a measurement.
{"formula": "Sc5Pt4In", "space_group": "P4/mmm", "property": "relaxed structure and formation energy", "method": {"name": "r²SCAN", "program": "our DFT code", "known_error": "On alloys and other crystals with few anions or none in our tests, it missed measured formation enthalpies by 0.05 eV per atom and volumes by 1.5% on average. Its competing phases and elements may have used any of our builds. Put on one zero, their energies agreed within 0.13 meV per atom in nine of ten, but about one magnetic run in fifty ended in another state."}, "notes": ["A learned potential took the relaxation's first steps, and DFT finished it. No distortion of lower symmetry was looked for, except any that an order of spins or orbitals brings, so the crystal may be unstable against one.", "The values with spin–orbit coupling rest on a further run, with no atom moved. All the others leave it out. In our tests on six compounds, our DFT code and VASP differed by 0.01 eV per atom on average in the coupling's effect on the formation energy.", "The hull is built from a list of measured and predicted phases of these elements, in the same method. Most of those were relaxed by a learned potential and then loosely by DFT, which in a few left the potential's cell as it was.", "In our tests the cohesive energies of 22 transition metals missed by 0.4 eV per atom on average, and a compound carries its elements' errors in proportion.", "The states at the Fermi level are averaged over about 0.1 eV.", "A label such as Sc1 counts that element's sites, in the structure's order.", "The formation energy is relative to hcp Sc (ferromagnetic in r²SCAN, unlike the real metal; the moments lower that metal by about 40 meV per Sc atom), fcc Pt and tetragonal In.", "Our list of phases has no other structure of this formula, so none was compared."], "values": {"formation_energy_eV_per_atom": -1.152, "energy_above_hull_meV_per_atom": 29, "cohesive_energy_eV_per_atom": 5.68, "band_gap_eV": 0.0, "states_at_fermi_level_per_eV_per_atom": 0.55, "unenhanced_sommerfeld_coefficient_mJ_per_K2_per_mol_of_atoms": 1.3, "density_g_per_cm3": 9.93, "volume_Å3_per_atom": 18.72, "magnetic_order": "none", "formation_energy_with_spin_orbit_eV_per_atom": -1.133, "band_gap_with_spin_orbit_eV": 0.0, "states_at_fermi_level_with_spin_orbit_per_eV_per_atom": 0.53, "dimensions_of_bonding": 3, "is_polar": false, "nearest_neighbours_Å": {"Sc–Pt": 2.81, "Sc–In": 3.15}, "neighbours": {"Sc1": "8 Pt at 2.84 Å and 6 Sc (2 at 3.28 and 4 at 3.29 Å)", "Sc2": "8 Pt (4 at 2.85 and 4 at 2.86 Å) and 6 Sc (1 at 3.26, 1 at 3.28 and 4 at 3.29 Å)", "Sc3": "4 Pt at 2.81 Å, 4 In at 3.15 Å and 5 Sc (1 at 3.26 and 4 at 3.29 Å)", "Pt1": "8 Sc (4 at 2.84 and 4 at 2.85 Å) and 6 Pt (1 at 3.27, 4 at 3.29 and 1 at 3.31 Å)", "Pt2": "8 Sc (4 at 2.81 and 4 at 2.86 Å) and 5 Pt (4 at 3.29 and 1 at 3.31 Å)", "In": "8 Sc at 3.15 Å and 4 In at 3.29 Å"}, "shortest_distances_of_other_pairs_Å": {"Pt–In": 3.72}, "lowest_mixture_of_other_formulas": [{"formula": "ScPt", "space_group": "Cmcm", "share_of_atoms": 0.622, "formation_energy_eV_per_atom": -1.32, "structure_is_from": "OQMD"}, {"formula": "Sc11Pt4In9", "space_group": "Cmmm", "share_of_atoms": 0.267, "formation_energy_eV_per_atom": -0.869, "structure_is_from": "Alexandria"}, {"formula": "Sc3Pt2", "space_group": "P-3m1", "share_of_atoms": 0.111, "formation_energy_eV_per_atom": -1.157, "structure_is_from": "OQMD"}], "energy_above_that_mixture_meV_per_atom": 29}, "structure": {"cell": {"a": 3.285, "c": 17.345}, "sites": [["Sc", "1a", 0, 0, 0], ["Sc", "2g", 0, 0, 0.1893], ["Sc", "2g", 0, 0, 0.3771], ["Pt", "2h", 0.5, 0.5, 0.0944], ["Pt", "2h", 0.5, 0.5, 0.2855], ["In", "1d", 0.5, 0.5, 0.5]], "relaxed_in": "r²SCAN", "before_relaxation": {"source": "a calculated one from the Alexandria database", "space_group": "P4/mmm", "cell": {"a": 3.255, "c": 17.777}, "sites": [["Sc", "1a", 0, 0, 0], ["Sc", "2g", 0, 0, 0.1902], ["Sc", "2g", 0, 0, 0.3802], ["Pt", "2h", 0.5, 0.5, 0.0951], ["Pt", "2h", 0.5, 0.5, 0.286], ["In", "1d", 0.5, 0.5, 0.5]]}}, "notes_on_the_results": {"notes": ["The ScPt in the mixture lies 15 meV per atom below a measured form, which is in space group Pm-3m (COD 1523662).", "The relaxed crystal is itself among the listed phases, one from Alexandria.", "No lower state came from starting with parallel or opposed spins."]}, "run_times": {"relaxation_and_ground_state": ["The learned potential PET-MAD, first guess at the structure, which DFT may not use (10 atoms): 10 s on 4 vCPUs (AMD EPYC).", "Our DFT code, r²SCAN single point, 11 runs: from 10 s (10 atoms, 162 k-points, light settings) to 33 s (20 atoms, 81 k-points, spin-polarised, light settings) on 4 vCPUs (AMD EPYC), summing to 3.4 min.", "Our DFT code, r²SCAN single point, 2 runs (20 atoms, spin-polarised, light settings): 16 s (98 k-points) and 21 s (128 k-points) on 16 vCPUs (AMD EPYC).", "Our DFT code, r²SCAN relaxation, 2 runs (10 atoms): 10 s (256 k-points, 4 steps) and 15 s (484 k-points, 5 steps) on 16 vCPUs (AMD EPYC).", "Our DFT code, r²SCAN single point with band energies (10 atoms, 288 k-points, bands at 141 k-points): 10 s on 16 vCPUs (AMD EPYC).", "Our DFT code, r²SCAN single point with density of states (10 atoms, 98 k-points, 784-point k-mesh for the density of states): 24 s on 4 vCPUs (AMD EPYC).", "Our DFT code, r²SCAN+SOC single point with density of states (10 atoms, 98 k-points, 784-point k-mesh for the density of states): 22 s on 16 vCPUs (AMD EPYC).", "Together these used 41 vCPU-minutes."]}}